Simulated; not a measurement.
{"formula": "Ca5CuO6", "space_group": "C2/m", "property": "lattice thermal conductivity", "of": {"temperature_K": 300}, "method": {"name": "harmonic phonons by finite displacements in r²SCAN", "program": "Our DFT code for the forces and phonopy 4.13 for the interpolation, with our own scripts for the force constants and sums", "known_error": "In our tests of r²SCAN, 11 of 136 crystals with a measured structure had an imaginary mode, and in 7 crystals whose lowest mode was at 20i to 73i cm⁻¹, VASP's lay within 9 cm⁻¹ of it."}, "notes": ["Wavevectors q are in the reciprocal axes of the conventional cell. After ≡ comes the shortest equivalent one.", "The remaining notes are on the crystal's structure and ground state.", "r²SCAN can choose the wrong magnetic order, or give one to a crystal that really has none."], "caution": "Some of these results are doubtful; see the notes after them.", "values": {"conductivity_W_per_m_K": null}, "structure": {"cell": {"a": 5.713, "b": 10.109, "c": 5.704, "beta": 107.64}, "sites": [["Ca", "2a", 0, 0, 0], ["Ca", "4g", 0, 0.3359, 0], ["Ca", "4h", 0, 0.1698, 0.5], ["Cu", "2d", 0, 0.5, 0.5], ["O", "4i", 0.2747, 0, 0.7223], ["O", "8j", 0.2428, 0.1662, 0.2427]], "relaxed_in": "r²SCAN", "starting_structure": "a calculated one from the Alexandria database"}, "ground_state": {"method": "r²SCAN", "program": "our DFT code", "energy_above_hull_meV_per_atom": 94, "magnetic_order": "antiferromagnetic", "kind_of_order_is_decided_in_this_method": false}, "notes_on_the_results": {"notes": ["No conductivity was calculated, since the Boltzmann equation needs every phonon to be real.", "There are imaginary modes at 2 of the 6 wavevectors that were calculated. The lowest calculated mode is 89i cm⁻¹ at the zone-boundary point q = (1, 0, 0) ≡ (0, 1, 0). It has 79% of its kinetic energy on O and 21% on Ca. O moves furthest. So the crystal would distort at 0 K, unless zero-point motion prevents it. Heat can make such a structure stable, which harmonic phonons can't show.", "The remaining notes are on the crystal's structure and ground state.", "The magnetic order is undecided, since the lowest states are too close to rank with confidence.", "The gap depends on the order: in r²SCAN and on the same k-points, another state, with a net moment of 1.0 μB per formula unit, has a gap that is 0.10 eV narrower.", "Without a U, the gap in r²SCAN of a compound with moments on an open d shell can be several times too narrow."]}, "run_times": {"this_property": ["Our DFT code, r²SCAN single point, 100 runs (spin-polarised): from 52 s (24 atoms, 160 k-points) to 4.7 min (48 atoms, 80 k-points) on 16 vCPUs (AMD EPYC), summing to 3.4 h.", "Our DFT code, PBEsol+U single point, 4 runs (24 atoms, spin-polarised): from 14 s (24 k-points, light settings) to 21 s (30 k-points) on 4 vCPUs (AMD EPYC), summing to 68 s.", "Our DFT code, PBEsol+U single point (24 atoms, 147 k-points, spin-polarised): 24 s on 16 vCPUs (AMD EPYC).", "Our DFT code, PBEsol+U search for the lowest filling of the orbitals, 2 runs (24 atoms, 8 k-points, spin-polarised, light settings): 8 to 43 s each on 4 vCPUs (AMD EPYC).", "Our DFT code, PBEsol+U relaxation (24 atoms, 30 k-points, spin-polarised, 6 steps): 23 s on 16 vCPUs (AMD EPYC).", "Our DFT code, PBEsol+U single point with band energies, 3 runs (24 atoms, 147 k-points, spin-polarised): from 17 s (bands at 15 k-points) to 83 s (bands at 77 k-points) on 16 vCPUs (AMD EPYC), summing to 2.0 min.", "Our DFT code, PBEsol+U DFPT permittivity and Born charges with their ground state (24 atoms, 75 k-points, 144-point k-mesh for the field's response in a reduced basis, spin-polarised): 7.4 min on 16 vCPUs (AMD EPYC).", "phonopy, phonon spectrum and thermal properties from given force constants (12 atoms): 5 s on 4 vCPUs (AMD EPYC).", "phonopy, phonon density of states from given force constants (12 atoms): 3 s on 4 vCPUs (AMD EPYC).", "Together these used 58 vCPU-hours."]}}